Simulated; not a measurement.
{"formula": "YMg9Zn2", "space_group": "I4_1/amd", "property": "Bader charges", "method": {"name": "r²SCAN, with Bader's analysis of the density", "program": "our DFT code", "known_error": "In our tests on over 100 crystals, our DFT code's and VASP's mean charges of an element differed by 0.01 e in the median, and by about 0.3 e at most, in perchlorates, where our DFT code's match a calculation with all the electrons."}, "notes": ["A Bader charge is not an oxidation state: in a salt it's usually smaller, and in an alloy it also counts how the atoms share the space.", "Our own script averages the atoms' charges, and gives any maximum of the density on a bond between two like atoms of a non-metal or metalloid to those atoms.", "Electrons between the atoms, as in an electride, count as an atom's unless the density has a maximum there."], "caution": "Some of these results are doubtful; see the notes after them.", "values": {"mean_charges_e": {"Y": 1.36, "Mg": null, "Zn": -4.12}, "mean_basin_volumes_Å3": {"Y": 23.9, "Mg": 12.0, "Zn": 54.0}, "electrons_outside_the_atoms_per_formula_unit": null}, "structure": {"origin_choice": 2, "cell": {"a": 11.827, "c": 7.472}, "sites": [["Y", "4a", 0, 0.75, 0.125], ["Mg", "4b", 0, 0.25, 0.375], ["Mg", "32i", 0.1219, 0.0525, 0.1822], ["Zn", "8d", 0, 0, 0.5]], "relaxed_in": "r²SCAN", "starting_structure": "a calculated one from the Alexandria database"}, "ground_state": {"method": "r²SCAN", "program": "our DFT code", "energy_above_hull_meV_per_atom": 59, "magnetic_order": "none"}, "notes_on_the_results": {"notes": ["The density has maxima away from the nuclei, whose 2.20 electrons per formula unit belong to no atom.", "Some are so faint that a small change of the density could remove them. Mg has +1.01 e with them and about +0.77 without, so its charge is not settled.", "The basins leave out 8% of the cell, where the density is under 0.001 electrons per bohr³ or belongs to no atom."]}, "run_times": {"this_property": ["Our DFT code, r²SCAN single point with Bader charges (24 atoms, 180 k-points): 51 s on 16 vCPUs (Intel Xeon)."]}}